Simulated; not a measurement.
{"formula": "In2HfI2Cl4", "space_group": "C2/m", "property": "band gap", "method": {"name": "HSE06, without phonons or spin–orbit coupling, but for the values that name the coupling", "program": "our DFT code", "known_error": "In our tests on 31 oxides and halides of Zn, Cd, Ga, In, Ge, Sn or Sb, HSE06's gap was nearly always narrower than the measured one, by 0.55 eV on average."}, "notes": ["The change that spin–orbit coupling makes to the gap is from HSE06 made self-consistent with it.", "Coordinates of k are in the reciprocal axes of the conventional cell."], "caution": "The crystal's structure or ground state is in some doubt; see the notes after the results.", "values": {"band_gap_eV": 2.87, "gap_type": "indirect", "valence_top_at": "zone-boundary point k = (0.5, 0.5, 0)", "conduction_bottom_at": "zone-boundary point k = (1, 0, 0)", "least_direct_gap_eV": 3.35, "least_direct_gap_at": "zone-boundary point k = (0.5, 0.5, 0)", "band_gap_with_spin_orbit_eV": 2.78, "least_direct_gap_with_spin_orbit_eV": 3.22}, "structure": {"cell": {"a": 12.189, "b": 7.011, "c": 6.952, "beta": 94.58}, "sites": [["In", "4i", 0.3227, 0, 0.7684], ["Hf", "2a", 0, 0, 0], ["I", "4i", 0.1424, 0, 0.3462], ["Cl", "8j", 0.1122, 0.2463, 0.8629]], "relaxed_in": "r²SCAN+rVV10", "starting_structure": "a calculated one from the Alexandria database"}, "ground_state": {"method": "r²SCAN+rVV10", "program": "our DFT code", "energy_above_hull_meV_per_atom": 49, "band_gap_eV": 2.3, "band_gap_with_spin_orbit_eV": 2.21, "magnetic_order": "none"}, "repeats": [{"of": "relaxation and ground state", "report": ["VASP relaxed In₂HfI₂Cl₄ again in r²SCAN+rVV10, from our DFT code's structure but with its own starting spins, with VASP's own PAW files and energies of the elements. Our DFT code's values are in brackets.", "It has space group C2/m, with a = 12.199 Å (12.189 Å), b = 7.015 Å (7.011 Å), c = 6.964 Å (6.952 Å), β = 94.64° (94.58°), and no atom shifted by more than 0.007 Å within the cell.", "Formation energy: −1.387 eV per atom (−1.387).", "Volume: 33.00 Å³ per atom (32.90).", "Gap in HSE06: 2.86 eV (2.87).", "Gap in r²SCAN+rVV10: 2.30 eV (2.30).", "For the gap, VASP ran HSE06 on a coarse k-mesh. Its gap is corrected by the change in our DFT code's from that mesh to the ground state's, which is −0.01 eV."], "run_times": {"this_calculation": ["The learned potential PET-OMat, finite-difference Hessian to precondition DFT's relaxation, 2 runs (9 atoms): 12 to 15 s each on 4 vCPUs (Intel Xeon).", "Our DFT code, HSE06 single point with band energies (9 atoms, 8 k-points, bands at 2 k-points): 6 s on 16 vCPUs (AMD EPYC)."]}}], "notes_on_the_results": {"notes": ["The remaining notes are on the crystal's structure and ground state.", "The crystal's relaxation moved far from the starting structure."]}, "run_times": {"this_property": ["Our DFT code, HSE06 single point with band energies, 2 runs (9 atoms): 9 s (18 k-points, bands at 2 k-points) and 21 s (36 k-points, bands at 5 k-points) on 16 vCPUs.", "Our DFT code, HSE06+SOC single point with band energies (9 atoms, 18 k-points, bands at 2 k-points): 41 s on 16 vCPUs (AMD EPYC).", "Together these used 19 vCPU-minutes."]}}